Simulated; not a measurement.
{"formula": "Ti3AuIn2", "space_group": "P4/mmm", "property": "Mössbauer parameters", "of": {"nucleus": "197Au"}, "method": {"name": "r²SCAN", "program": "dft", "known_error": "Those of linear gold(I) were 11 to 38% too small, and those of square-planar gold(III) up to 1.9 mm/s off, most of all where the measured one is near zero. These runs use the DFT code's usual PAW data, as the ground state did."}, "notes": ["The hyperfine field rests on the calculated magnetic order, leaves out its orbital and dipolar parts, which can be as large, and isn't given as a value. It has hardly been tested at this nucleus, and may be several times off.", "Spin–orbit coupling is left out, which can move the gradients at and beside Au and In. In our tests it moved some heavy elements' by next to nothing, and Bi's in Bi₂Se₃ by over half.", "The gradients are those of the magnetic state, whose order, uneven filling of the orbitals or slight distortion can give a site a gradient or an asymmetry that the structure's symmetry forbids.", "The line was fitted to shifts from −1.47 to +2.45 mm/s, so one outside that range may be further off.", "The remaining notes are on the crystal's structure and ground state.", "r²SCAN can give a metal moments that are too large, or that the real one lacks, and can choose the wrong order."], "values": {"sites": {"Au": {"isomer_shift_mm_per_s": null, "quadrupole_splitting_mm_per_s": -2.62, "Vzz_1e21_V_per_m2": -24.7, "asymmetry": 0, "Vzz_axis": "along c", "contact_hyperfine_field_T": null}}}, "structure": {"cell": {"a": 2.972, "c": 12.595}, "sites": [["Ti", "1a", 0, 0, 0], ["Ti", "2g", 0, 0, 0.3484], ["Au", "1d", 0.5, 0.5, 0.5], ["In", "2h", 0.5, 0.5, 0.1737]], "relaxed_in": "r²SCAN", "starting_structure": "a calculated one from the Alexandria database"}, "ground_state": {"method": "r²SCAN", "program": "dft", "energy_above_hull_meV_per_atom": 23, "magnetic_order": "ferrimagnetic"}, "notes_on_the_results": {"notes": ["The parameters are for atoms at rest. Velocities are for the γ ray of 77.3 keV. The splitting has the sign of eQVzz, for the ground level's tabulated quadrupole moment Q of +547 mb (Stone, IAEA, INDC(NDS)-0833, 2021).", "At Au the isomer shift comes out as +4.55 mm/s.", "At Au the calculation gives a contact hyperfine field of −46.8 T, counted as positive along the crystal's net spin moment.", "By Löwdin's projections in the DFT code, Au's d orbitals hold 9.56 electrons, and dxy + dx²−y² − (dxz + dyz)/2 − dz² is +0.03, with z along the axis of Vzz. These counts move charge from anions to cations, so they compare only between sites with like neighbours, and to about 0.03 electron. A positive imbalance makes Vzz more positive, but uneven p orbitals, which aren't counted, often outweigh it.", "The isomer shift is against a source in Pt, from the density at the nucleus by a straight line that is fitted to the measured shifts of 12 sites. It misses those by nearly a fifth of their range, so the shift isn't given as a value."]}, "run_times": {"this_property": ["r²SCAN single point with electric field gradients (6 atoms, 3,528 k-points, spin-polarised): 2.7 min on 4 vCPUs (Intel Xeon).", "r²SCAN single point with electric field gradients on a coarser k-mesh as a check (6 atoms, 1,734 k-points, spin-polarised): 3.0 min on 4 vCPUs (Intel Xeon).", "r²SCAN single point (6 atoms, 784 k-points, spin-polarised): 5.2 min on 4 vCPUs (AMD EPYC).", "Together these used 44 vCPU-minutes."]}}